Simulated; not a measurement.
{"formula": "Tl4CeY3S8", "space_group": "R-3m", "property": "effective masses", "method": {"name": "r²SCAN+rVV10 without spin–orbit coupling or phonons, as the bare bands' conductivity masses, averaged over each edge's carriers at 300 K", "program": "The DFT code and BoltzTraP2 26.3.1"}, "notes": ["A carrier's mass is the harmonic mean over directions.", "The distance to the next band is the least at one k-point, among the states within 0.1 eV of the edge.", "A density-of-states mass is that of one band with both spins which would hold as many carriers.", "Spin–orbit coupling on its heavy atoms can change the masses markedly.", "The moments are held in their order, which a real crystal may have lost at 300 K. Another order, even of nearly the same energy, can halve or double a heavy mass.", "Values are capped at 50 mₑ. A heavier mass is only rough, and the interpolation's noise can make it far too light.", "The calculated cell is nearly 4 copies of a smaller one. That folds the bands, so the next band can be the same one, brought from another wavevector.", "The remaining notes are on the crystal's structure and ground state.", "r²SCAN leaves the 4f electron of trivalent Ce at the Fermi level, which can make an insulator a metal. A partly filled 4f shell has several states in r²SCAN, and a calculation can end in one that is up to 0.1 eV per atom above the lowest.", "Beside the open 4f shell of trivalent Ce, Eu or Yb, the gap in r²SCAN+rVV10 usually opens at the 4f levels, and was 4 to 8 times too narrow in our tests on five oxides.", "With spin–orbit coupling a gap in r²SCAN+rVV10 is usually too narrow, so it needn't be nearer the real one than the gap without.", "r²SCAN+rVV10 can choose the wrong magnetic order, or give one to a crystal that really has none."], "caution": "Some of these results are doubtful; see the notes after them.", "structure": {"cell": {"a": 8.09, "c": 22.318}, "sites": [["Tl", "3a", 0, 0, 0], ["Tl", "9e", 0.5, 0, 0], ["Ce", "3b", 0, 0, 0.5], ["Y", "9d", 0.5, 0, 0.5], ["S", "6c", 0, 0, 0.2331], ["S", "18h", 0.1622, 0.8378, 0.0992]], "relaxed_in": "r²SCAN+rVV10", "starting_structure": "a calculated one from the Alexandria database"}, "values": {"electron_mass_mₑ": 1.3, "electron_masses_by_direction_mₑ": {"in the ab plane": 1.7, "along c": 0.85}, "electron_density_of_states_mass_mₑ": 1.1, "effective_density_of_conduction_states_at_300_K_per_cm3": 3e+19, "distance_to_the_next_conduction_band_of_its_spin_eV": 0.03, "distance_to_the_conduction_bottom_of_the_other_spin_eV": 0.02, "hole_mass_mₑ": "over 50", "hole_masses_by_direction_mₑ": {"in the ab plane": "over 50", "along c": "over 50"}, "hole_density_of_states_mass_mₑ": 15, "effective_density_of_valence_states_at_300_K_per_cm3": 1.5e+21, "distance_to_the_next_valence_band_of_its_spin_eV": 1.0, "distance_to_the_valence_top_of_the_other_spin_eV": 0.97}, "ground_state": {"method": "r²SCAN+rVV10", "program": "dft", "energy_above_hull_meV_per_atom": 5, "magnetic_order": "ferromagnetic", "kind_of_order_is_decided_in_this_method": false}, "notes_on_the_results": {"notes": ["Holes: 300 mₑ in the ab plane and 160 along c, with a harmonic mean of 230. Their density-of-states mass, that of one band with both spins which would hold as many carriers as all their valleys do, is 15.3 mₑ. At the edge's own wavevector, the next band of its spin lies 1.00 eV lower. Among the states within 0.1 eV of the edge, that vertical distance is no smaller. The other spin's edge lies about 0.97 eV lower.", "The gap of these bands, 0.76 eV, is well under HSE06's, 2.06, so their edges may be other states than the real ones, or have other shapes.", "The conduction band may be cerium's 4f, which r²SCAN misplaces.", "The remaining notes are on the crystal's structure and ground state.", "The magnetic order is undecided, since the lowest states are too close to rank with confidence. The spins lie 8.1 Å or more apart and hardly couple, so they would be paramagnetic at all but the lowest temperatures."], "on_the_method": {"known_error": "We have no test on magnets or on bands as narrow as its holes', whose masses depend strongly on the functional, and whose real carriers often hop as small polarons."}}, "run_times": {"this_property": ["r²SCAN+rVV10 single point with band energies, 5 runs (16 atoms, 100 k-points, spin-polarised): from 42 s (bands at 19 k-points) to 2.7 min (bands at 320 k-points) on 16 vCPUs (Intel Xeon), summing to 8.2 min.", "BoltzTraP2, band interpolation and Boltzmann transport (16 atoms, 14 bands, 192 irreducible k-points): 6 s on 4 vCPUs (AMD EPYC).", "Together these used 2.2 vCPU-hours."]}}